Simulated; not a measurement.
{"formula": "Ga3AlAs4", "space_group": "P-43m", "property": "a dopant's or impurity's charge states, levels and formation energy", "of": {"defect": "Mn on Al's site"}, "series": ["Guests on Al's site in Ga3AlAs4 (P-43m)", "Mn on Al's site in different crystals"], "results": {"r²SCAN": {"method": {"name": "r²SCAN supercell at one k-point, searched from several starting structures in PBEsol, corrected for its size, and set against HSE06's band edges", "program": "VASP 6.6.1 for the supercells and the alignment of the band edges, and our DFT code for the host's permittivities, gap in HSE06 and competing phases, with our own scripts for the search, the relaxations and the size correction", "known_error": "As it's run here, against 45 measured levels of 3d metals on a site (19 in Si or Ge), this method was 0.21 eV off on average, or 17% of the gap (101% at worst), and mostly too high, where guessing mid-gap is 24% off. Any that it didn't find in the gap (8) count as at its edge. That missed our pass mark, since it often mistook the change from one guest to another. As it's run here, 30 levels of 3d metals were 0.19 eV from measured ones on average, or 22% of their mean depth, and mostly too high. Any that it didn't find in the gap (1) count as at its edge. The tests of the method as it's run here weren't blind: the calculation, and our rules for which values count, were refined after results on those cases had been seen, though nothing was fitted to them. With earlier builds and no larger supercell, a blind test passed our mark on 28 levels of Ti to Cu, nearly all in tetrahedral semiconductors, whose depths were 0.18 eV from measured ones on average (21% of the mean depth), though both in gaps of over 3.5 eV were 0.8 eV too high. Formation energies were checked only for 8 interstitial 3d metals in Si, and were 0.43 eV (16%) from measured ones on average, and mostly too low.", "formation_energies": "They are VASP's, all shifted by under 0.01 eV, which is our DFT code's difference from it on single points at a charge of −1, each with its own elements. That is because VASP's PAW files here are lighter."}, "values": {"host_band_gap_in_HSE06_eV": 1.67, "stable_charges": [0, -1], "transition_levels": [{"charges": "0/-1", "above_valence_band_eV": 0.25, "below_conduction_band_eV": 1.42}], "formation_energy_with_fermi_level_at_valence_band_top_eV": {"+2": 1.93, "0": 1.19, "-1": 1.44, "-2": 3.99}, "formation_energy_with_fermi_level_in_mid_gap_eV": 0.6, "growth_for_these_energies": {"favours_the_defect": "most", "chemical_potentials_from_elements_at_0_K_eV": {"Mn": -1.03, "Al": -1.25}, "in_equilibrium_with": ["solid MnAs from the Materials Project", "solid AlAs from the Materials Project"]}, "unpaired_electrons": {"0": 4, "-1": 5}}, "bader_charges": {"method": "Bader's partition of r²SCAN's density in our DFT code, on VASP's structures and spins, in units of e. They are usually much smaller than formal charges.", "by_the_cell's_charge": {"0": {"guest": 0.94, "atom_that_it_replaces": 2.1, "nearest_neighbours": [{"element": "As", "count": 4, "mean_charge": -0.82, "in_the_perfect_crystal": -1.1}]}, "−1": {"guest": 0.94, "atom_that_it_replaces": 2.1, "nearest_neighbours": [{"element": "As", "count": 4, "mean_charge": -0.88, "in_the_perfect_crystal": -1.1}]}}}, "second_code": {"method": "Our DFT code repeated the stable states in r²SCAN as single points on VASP's structures and spins, with its own PAW files and its own energies of the elements. It then searched each for a lower electronic state, with the spin free and the atoms held. The structures, the band edges, any change in a larger supercell and any hydrogen-like estimate are taken from the first calculation, so those aren't checked.", "levels_above_valence_band": {"(0/−1)": {"VASP_eV": 0.25, "dft_eV": 0.24, "difference_as_percent_of_the_gap": -0.2}}, "formation_energy_from_the_elements_in_mid_gap": {"VASP_eV": 0.82, "dft_eV": 0.82, "difference_as_percent": 0.1}, "search_by_charge": {"0": "It found no state more than 0.05 eV lower.", "−1": "It found no state more than 0.05 eV lower."}}}, "HSE06": {"method": {"name": "HSE06 supercell at one k-point, with the atoms relaxed from where r²SCAN left them after a search in PBEsol, and corrected for its size", "program": "Our DFT code, after the semilocal runs in VASP 6.6.1, with our own scripts for the search, the relaxations and the size correction", "known_error": "As it's run here, against 45 measured levels of 3d metals on a site (19 in Si or Ge), this method was 0.18 eV off on average, or 16% of the gap (101% at worst), where guessing mid-gap is 24% off. Any that it didn't find in the gap (7) count as at its edge. That missed our pass mark, since it often mistook the change from one guest to another. As it's run here, 30 levels of 3d metals were 0.18 eV from measured ones on average, or 21% of their mean depth. Any that it didn't find in the gap (5) count as at its edge. The tests of the method as it's run here weren't blind: the calculation, and our rules for which values count, were refined after results on those cases had been seen, though nothing was fitted to them."}, "values": {"host_band_gap_eV": 1.67, "stable_charges": [0, -1], "transition_levels": [{"charges": "0/-1", "above_valence_band_eV": 0.05, "below_conduction_band_eV": 1.63}]}}, "DD-RSH-CAM": {"method": {"name": "DD-RSH-CAM supercell at one k-point, with the atoms relaxed from where r²SCAN left them after a search in PBEsol, and corrected for its size", "program": "Our DFT code, after the semilocal runs in VASP 6.6.1, with our own scripts for the search, the relaxations and the size correction", "known_error": "As it's run here, against 42 measured levels of 3d metals on a site (19 in Si or Ge), this method was 0.23 eV off on average, or 19% of the gap (89% at worst), where guessing mid-gap is 24% off. Any that it didn't find in the gap (7) count as at its edge. That missed our pass mark, since it often mistook the change from one guest to another. It gave no value for 3 more. As it's run here, 27 levels of 3d metals were 0.44 eV from measured ones on average, or 51% of their mean depth. We count that as a miss. Any that it didn't find in the gap (7) count as at its edge. It gave no value for 3 more, which may be the harder ones. The tests of the method as it's run here weren't blind: the calculation, and our rules for which values count, were refined after results on those cases had been seen, though nothing was fitted to them."}, "values": {"host_band_gap_eV": 1.89, "stable_charges": [0, -1], "transition_levels": [{"charges": "0/-1", "above_valence_band_eV": 0.0, "below_conduction_band_eV": 1.89}]}}}, "formation_energy_from_the_elements_in_mid_gap": {"about": "The guest comes from its element at 0 K, and any atom that it replaces returns to its own, so no compound limits their chemical potentials. The Fermi level is in the middle of HSE06's gap, and each method has its own lowest charge there. The elements have r²SCAN's structures and magnetic orders in each method, but for weak moments and moves worth under 0.05 eV, and any change that r²SCAN found in a larger supercell is added in each. Unless it's noted otherwise, the r²SCAN and rev-vdW-DF2 values are VASP's, shifted by our DFT code's difference from it on single points in r²SCAN. The HSE06 value comes from the same code and supercells as its levels, with no dispersion forces. The rev-vdW-DF2 value comes from single points in VASP on r²SCAN's structures and spins, at each charge within 0.5 eV of the lowest in r²SCAN. HSE06's and rev-vdW-DF2's formation energies haven't been checked against measurements. HSE06's value rests on elemental Mn, and a hybrid is poorly suited to a magnetic metal.", "r²SCAN": {"program": "VASP, shifted towards our DFT code", "charge": -1, "energy_eV": 0.82}, "HSE06": {"program": "our DFT code", "charge": -1, "energy_eV": 0.33, "by_charge_with_fermi_level_at_valence_band_top_eV": {"0": 1.12, "−1": 1.16}}, "rev-vdW-DF2": {"program": "VASP, shifted towards our DFT code", "charge": -1, "energy_eV": 1.51}, "agreement": {"on_the_sign": "they agree", "spread_eV": 1.18, "spread_as_percent_of_the_mean_size": 133}}, "explaining_quantities": {"about": "These are for the first supercell, and the charges that came out stable, except those whose energy is only an estimate. Each functional relaxes from the last one's structure, and stops once it's predicted to gain under 8 meV more (16 in r²SCAN, after its first step), so distances may be a few hundredths of an Å off its own minimum, or still the last one's. One k-point can split bonds that should be equal, by as much as 6% for a soft centre in a narrow gap, and so a splitting of that size doesn't show a real distortion. A guest's move off its site may be false too. Orbitals are Kohn–Sham ones at the supercell's one k-point, which misses the band edges, and count from that functional's own valence-band top with no correction for the cell's charge, so they aren't transition levels. The nearest atoms needn't all be bonded.", "host_band_edges_on_r²SCAN's_structure_with_the_mean_potentials_aligned": {"r²SCAN": {"valence_band_top_eV": 0.0}, "HSE06": {"valence_band_top_eV": -0.18, "conduction_band_bottom_eV": 1.49}}, "host_static_permittivity_in_r²SCAN_principal_values": [12.6, 12.6, 12.6], "r²SCAN": {"moments_and_shares": "within VASP's atomic spheres", "nearest_atoms_of_the_replaced_atom_Å": {"As": [2.45, 2.45, 2.45, 2.45]}, "by_charge": {"0": {"nearest_atoms_Å": {"As": [2.46, 2.46, 2.47, 2.47]}, "guest_off_its_site_Å": 0.01, "largest_move_of_a_host_atom_Å": 0.09, "the_cell's_moment_μB": 4, "moment_on_the_guest_μB": 3.94, "highest_filled_orbital": {"eV": -0.21, "percent_on_the_guest": 22}, "lowest_empty_orbital": {"eV": 0.04, "percent_on_the_guest": 30}}, "-1": {"nearest_atoms_Å": {"As": [2.49, 2.49, 2.49, 2.49]}, "guest_off_its_site_Å": 0.0, "largest_move_of_a_host_atom_Å": 0.05, "the_cell's_moment_μB": 5, "moment_on_the_guest_μB": 4.23, "highest_filled_orbital": {"eV": -0.06, "percent_on_the_guest": 28}, "lowest_empty_orbital": {"eV": 1.91, "percent_on_the_guest": 25}}}}, "HSE06": {"moments_and_shares": "Hirshfeld's and Voronoi's, in our DFT code", "nearest_atoms_of_the_replaced_atom_Å": {"As": [2.45, 2.45, 2.45, 2.45]}, "by_charge": {"0": {"nearest_atoms_Å": {"As": [2.49, 2.5, 2.5, 2.5]}, "guest_off_its_site_Å": 0.01, "largest_move_of_a_host_atom_Å": 0.09, "the_cell's_moment_μB": 4, "moment_on_the_guest_μB": 4.28, "highest_filled_orbital": {"eV": -0.34, "percent_on_the_guest": 10}, "lowest_empty_orbital": {"eV": 0.19, "percent_on_the_guest": 17}}, "-1": {"nearest_atoms_Å": {"As": [2.51, 2.51, 2.51, 2.51]}, "guest_off_its_site_Å": 0.0, "largest_move_of_a_host_atom_Å": 0.06, "the_cell's_moment_μB": 5, "moment_on_the_guest_μB": 4.5, "highest_filled_orbital": {"eV": -0.26, "percent_on_the_guest": 12}, "lowest_empty_orbital": {"eV": 2.3, "percent_on_the_guest": 5}}}}, "DD-RSH-CAM": {"moments_and_shares": "Hirshfeld's and Voronoi's, in our DFT code", "nearest_atoms_of_the_replaced_atom_Å": {"As": [2.45, 2.45, 2.45, 2.45]}, "by_charge": {"0": {"nearest_atoms_Å": {"As": [2.53, 2.54, 2.54, 2.54]}, "guest_off_its_site_Å": 0.01, "largest_move_of_a_host_atom_Å": 0.12, "the_cell's_moment_μB": 4, "moment_on_the_guest_μB": 4.55, "highest_filled_orbital": {"eV": -0.35, "percent_on_the_guest": 8}, "lowest_empty_orbital": {"eV": 0.16, "percent_on_the_guest": 11}}, "-1": {"nearest_atoms_Å": {"As": [2.54, 2.54, 2.54, 2.54]}, "guest_off_its_site_Å": 0.0, "largest_move_of_a_host_atom_Å": 0.1, "the_cell's_moment_μB": 5, "moment_on_the_guest_μB": 4.68, "highest_filled_orbital": {"eV": -0.3, "percent_on_the_guest": 9}, "lowest_empty_orbital": {"eV": 2.37, "percent_on_the_guest": 2}}}}}, "structure": {"host": {"relaxed_in": "r²SCAN", "relaxed_by": "our DFT code", "cell": {"a": 5.671}, "sites": [["Ga", "3c", 0, 0.5, 0.5], ["Al", "1a", 0, 0, 0], ["As", "4e", 0.2498, 0.2498, 0.2498]], "starting_structure": "an ordered model of a disordered alloy, made by putting other elements into a structure from the Materials Project or the Crystallography Open Database and relaxing it with the learned potential PET-OMat"}, "defect_in_r²SCAN": {"supercell_vectors_Å": [[-5.671, -5.671, 5.671], [-5.671, 5.671, 5.671], [-5.671, 0.0, -11.342]], "the_16_nearest_atoms_from_the_guest_by_charge_Å": {"0": [["As", 1.45, -1.35, -1.45], ["As", -1.45, -1.35, 1.46], ["As", 1.45, 1.36, 1.46], ["As", -1.45, 1.36, -1.45], ["Ga", -2.82, -2.78, -0.01], ["Ga", 0.01, -2.79, 2.82], ["Ga", 2.83, -2.79, -0.01], ["Ga", 0.0, -2.79, -2.83], ["Ga", 0.01, 2.8, 2.83], ["Ga", 2.83, 2.8, 0.0], ["Ga", 0.0, 2.8, -2.83], ["Ga", -2.83, 2.8, -0.01], ["Ga", 2.88, 0.0, 2.88], ["Ga", -2.88, 0.01, -2.89], ["Ga", -2.89, 0.0, 2.88], ["Ga", 2.89, 0.0, -2.88]], "-1": [["As", 1.43, -1.45, -1.43], ["As", -1.43, -1.45, 1.43], ["As", 1.44, 1.44, 1.44], ["As", -1.44, 1.43, -1.45], ["Ga", -2.84, -0.05, 2.83], ["Ga", -2.83, 2.83, -0.03], ["Ga", 0.03, 2.84, 2.83], ["Ga", 2.84, -0.04, -2.83], ["Ga", 2.83, 2.84, 0.02], ["Ga", 2.84, 0.02, 2.84], ["Ga", -0.02, 2.84, -2.84], ["Ga", -2.83, 0.02, -2.84], ["Ga", 2.84, -2.85, -0.04], ["Ga", -2.84, -2.85, 0.03], ["Ga", -0.03, -2.85, 2.84], ["Ga", 0.03, -2.85, -2.85]]}}}, "notes": {"on all the methods": ["Charges from +4 to −4 were calculated, in a supercell of 48 atoms whose images lie 9.8 Å apart. There, at one mean-value k-point, away from Γ, VASP relaxed 65 defect structures with PBEsol, and then, with r²SCAN, the best at each charge that the defect held. A relaxation stops, often at its first step in the second functional, once it is predicted to gain under 4 meV more in the first or 8 meV in the second (16 after its first step), and that gain is counted. One that runs out of steps may have up to 50 meV left. The size correction (after Kumagai and Oba) uses a static permittivity of 12.6. Of the structures in PBEsol, 20 began from random distortions, at charges of +1, 0 and −1. Where PBEsol left other forms near the best there, the lowest few were relaxed in r²SCAN too. That stage found no clearly lower state that is counted.", "With r²SCAN, VASP also ran the states that are stable or nearly so in a larger supercell, of 96 atoms whose images lie 13.9 Å apart, but at a charge of 0, a carrier that was held in the first cell didn't stay localised there by our test, which can be too strict. So they all keep the first cell's energies, of which that state's is less sure than usual.", "Only the nearest neighbours are listed, so longer bonds may be left out.", "Every value leaves out spin–orbit coupling, which in r²SCAN narrows the host's gap by 0.10 eV (8%).", "The host was relaxed with its symmetry kept. On a coarser k-mesh that both codes took, VASP's gap with the supercell's PAW files differs from our DFT code's in HSE06 by −0.017 eV (−1.0%), and in DD-RSH-CAM by −0.084 eV (−4.5%). The conduction-band bottom is set by our DFT code's gap, so depths below it from VASP's cells would change by as much against VASP's own.", "DD-RSH-CAM's share of exact exchange comes from the electronic permittivity in r²SCAN, and wasn't made self-consistent. Fitted to the screening in the random-phase approximation on r²SCAN's bands, its inverse range is 1.20 Å⁻¹.", "The search can still miss a lower structure. In 91 settled defects of a random sample, twelve further random starting structures at each charge that they held lowered the least energy at some Fermi level by over 0.1 eV in 11, in r²SCAN's first supercell. The median of those falls was 0.4 eV (17% of the gap), and the largest 1.9 eV. Counting unstable charges too, 27 of 424 states fell by over 0.1 eV. This record's values include no such further random structures.", "These energies are the first supercell's alone, at one k-point. ", "To scale any error here, 0.1 eV is 6% of this crystal's gap in HSE06. The tests and other runs of ours that the methods' notes cite mostly used earlier builds of the programs."], "on r²SCAN": ["Unless it is said below, a deep level stays put while those edges move, so its depth changes by that edge's shift.", "No positive state was found to be stable in the gap (though the crossing (+1/0) lies only 0.09 eV inside the valence band).", "At a charge of 0, with four unpaired electrons and 91% of the atoms' spin on one Mn, it has 4 As at 2.46 Å, where Al had 4 As at 2.45 Å. At a charge of −1, with five unpaired electrons and 94% of the atoms' spin on one Mn, it has 4 As at 2.49 Å, where Al had 4 As at 2.45 Å.", "These energies put the crystal 3 meV per atom above its competing phases of other formulas, which is within the functional's error, so it is taken as level with them, which narrows the chemical potentials' range or fixes them.", "The following capture's numbers are only for information, and aren't settled, since a carrier didn't stay localised in the larger supercell. At a charge of 0 the defect can capture an electron from the conduction-band bottom, which frees 1.42 eV. The atoms then move, by 2.9 amu^½ Å in mass-weighted distance, and give 0.18 eV to phonons, so the emission peaks at 1.25 eV. Of that relaxation, 0.03 eV is the correction for the cell's size, mostly for the ions' polarisation beyond it. The motion and its forces are only those within the cell. By the forces that set off that motion, the phonons' mean energy is 21 meV, and so the Huang–Rhys factor is 8.5. That makes the band 0.14 eV wide at half its height in the cold, and 0.23 eV at 300 K. The two states' parabolas cross 2.2 eV up, which is the classical barrier to capture without light. Any error in HSE06's gap passes into these energies.", "Where Mn has a partly filled d or f shell, its levels are less sure, since r²SCAN misplaces such a shell.", "With the Fermi level at the valence-band top, the formation energy is 6.73 eV at a charge of −3 and 9.74 eV at −4. By these runs those charges are never stable, and in a larger cell the defect may not keep them.", "No formation energy is given at a charge of +4, where the spin that lay lowest in PBEsol had some of its charge in a band, so that the one that was kept may be an excited state.", "With the Fermi level less than 0.23 eV below the conduction-band bottom its energy is below zero, so it would form until it had pushed the Fermi level back.", "At a charge of +2 and −2, where it isn't stable, the last carriers may be the band's own, which only so small a cell holds near the defect.", "The chemical potentials rest on energies at 0 K in r²SCAN, by our DFT code, of the elements, the host and any competing phases, each relaxed within its symmetry and searched for lower magnetic states in small cells. Those phases were picked from lists of known and predicted crystals by earlier calculations and learned potentials' estimates, so one may have been missed. Unmeasured cells that seem to be only the host with a little of the guest weren't counted.", "The formation energy depends only on the difference between the two chemical potentials, and other pairs may give the same."], "on HSE06": ["Our DFT code then relaxed the perfect cell and nine of the defect's structures in HSE06, on the same lattice. The perfect cell's atoms hardly moved. The valence-band top and the gap of 1.67 eV are HSE06's by our DFT code for the crystal's own cell, whose atoms were relaxed likewise, but on a k-mesh and with its symmetry kept. That hardly changed the gap.", "At each structure's end our DFT code searched for a lower electronic state, with the net spin free. The atoms were held in that search, so it can miss a state that is lower only once they have moved. For the states that count it found none more than 0.03 eV lower.", "As the Fermi level rises through the gap, the defect's charge goes from 0 to −1. (0/−1) lies 0.05 eV above the valence-band top and 1.63 eV below the conduction-band bottom. No positive state was found to be stable in the gap (though the crossing (+1/0) lies only 0.24 eV inside the valence band).", "Counting from the valence-band top, the study from r²SCAN's energies, in the same gap, has (0/−1) at 0.25 eV.", "At a charge of 0, with four unpaired electrons and 91% of the atoms' spin on one Mn, it has 4 As at 2.50 Å, where Al had 4 As at 2.45 Å. At a charge of −1, with five unpaired electrons and 90% of the atoms' spin on one Mn, it has 4 As at 2.51 Å, where Al had 4 As at 2.45 Å.", "In HSE06 some of the charge is in a band at a charge of +4, −2, −3 and −4, so those are left out.", "The defect's own relaxation in HSE06 gained 0.06 eV at +2, 0.07 eV at +1, 0.03 eV at 0 and 0.01 eV at −1.", "Where Mn has a partly filled d or f shell, its levels are less sure, since its starting structures and spins come from semilocal functionals, and a hybrid too can misplace such a shell."], "on DD-RSH-CAM": ["Our DFT code then relaxed the perfect cell and nine of the defect's structures in DD-RSH-CAM, on the same lattice. The perfect cell's atoms moved by up to 0.01 Å, which gained 0.01 eV, and the defect's structures were given the same moves beforehand. The valence-band top and the gap of 1.89 eV are DD-RSH-CAM's by our DFT code for the crystal's own cell, whose atoms were relaxed likewise, but on a k-mesh and with its symmetry kept. That widened the gap by 0.01 eV. DD-RSH-CAM's share of exact exchange falls from 100% at short range to 9% at long range, which is the inverse of the crystal's electronic permittivity, and is half way between at 0.4 Å.", "At each structure's end our DFT code searched for a lower electronic state, with the net spin free. The atoms were held in that search, so it can miss a state that is lower only once they have moved. For the states that count it found none more than 0.03 eV lower.", "As the Fermi level rises through the gap, the defect's charge goes from 0 to −1. (0/−1) lies 0.00 eV above the valence-band top and 1.89 eV below the conduction-band bottom. No positive state was found to be stable in the gap (though the crossing (+1/0) lies only 0.21 eV inside the valence band).", "Counting from the valence-band top, the study from r²SCAN's energies, in HSE06's gap of 1.7 eV, has (0/−1) at 0.25 eV. That puts (0/−1) 1.42 eV below HSE06's conduction-band bottom.", "At a charge of 0, with four unpaired electrons and 88% of the atoms' spin on one Mn, it has 4 As at 2.54 Å, where Al had 4 As at 2.45 Å. At a charge of −1, with five unpaired electrons and 94% of the atoms' spin on one Mn, it has 4 As at 2.54 Å, where Al had 4 As at 2.45 Å.", "In DD-RSH-CAM some of the charge is in a band at a charge of +4, −2, −3 and −4, so those are left out.", "The defect's own relaxation in DD-RSH-CAM gained 0.28 eV at +2, 0.25 eV at +1, 0.13 eV at 0 and 0.05 eV at −1.", "Where Mn has a partly filled d or f shell, its levels are less sure, since its starting structures and spins come from semilocal functionals, and a hybrid too can misplace such a shell."]}, "run_times": ["HSE06 single point, with a search for lower states, in our DFT code (48 atoms): 184 s on 8 vCPUs (AMD EPYC).", "HSE06 relaxation, with a search for lower states, in our DFT code, 10 runs (48 atoms): 74 to 1,412 s each on 8 vCPUs (AMD EPYC, Intel Xeon).", "HSE06 band edges of the host in our DFT code, 2 runs (8 atoms): 12 s each on 16 vCPUs (AMD EPYC).", "HSE06 relaxation of the host's own cell in our DFT code (8 atoms): 14 s on 8 vCPUs (AMD EPYC).", "DD-RSH-CAM single point, with a search for lower states, in our DFT code (48 atoms): 190 s on 8 vCPUs (AMD EPYC).", "DD-RSH-CAM relaxation, with a search for lower states, in our DFT code, 10 runs (48 atoms): 203 to 1,696 s each on 8 vCPUs (AMD EPYC, Intel Xeon).", "DD-RSH-CAM band edges of the host in our DFT code, 2 runs (8 atoms): 10 to 16 s each on 16 vCPUs (AMD EPYC, Intel Xeon).", "DD-RSH-CAM relaxation of the host's own cell in our DFT code (8 atoms): 29 s on 8 vCPUs (Intel Xeon).", "HSE06 single point of a reference in our DFT code, 2 runs (1 to 29 atoms): 7 to 716 s each on 8 vCPUs (AMD EPYC).", "r²SCAN single point, with a search for lower states, in our DFT code, 3 runs (48 atoms): 32 to 90 s each on 8 vCPUs (AMD EPYC).", "r²SCAN single point of a reference in our DFT code, 2 runs (1 to 29 atoms): 4 to 75 s each on 8 vCPUs (AMD EPYC)."]}